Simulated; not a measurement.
{"formula": "Ba4Zn3Ga5", "space_group": "P-6m2", "property": "plasma frequency and Fermi velocity", "method": {"name": "r²SCAN", "program": "The DFT code and BoltzTraP2 26.3.1", "known_error": "In our tests on 28 metals, its plasma frequencies missed the measured ones by 13% in the median and were mostly too high, most of all in the magnets Fe and FeSn, at 1.7 and 2.6 times the measured."}, "notes": ["BoltzTraP2 interpolated the bands from 364 irreducible k-points. The sums over the Fermi surface are at 300 K, without spin–orbit coupling. The plasma frequency is Drude's, unscreened. All electrons are taken to have one mean free path λ, which isn't calculated. Correlations that make electrons heavier are left out.", "These are the figures of the magnetic order that is given, and can change much with that order."], "caution": "The crystal's structure or ground state is in some doubt; see the notes after the results.", "structure": {"cell": {"a": 4.402, "c": 20.513}, "sites": [["Ba", "2g", 0, 0, 0.1253], ["Ba", "2g", 0, 0, 0.3747], ["Zn", "1c", "1/3", "2/3", 0], ["Zn", "2i", "2/3", "1/3", 0.2502], ["Ga", "1d", "1/3", "2/3", 0.5], ["Ga", "1e", "2/3", "1/3", 0], ["Ga", "1f", "2/3", "1/3", 0.5], ["Ga", "2h", "1/3", "2/3", 0.2501]], "relaxed_in": "r²SCAN", "starting_structure": "a calculated one, made by putting other elements into a structure from the Materials Project or the Crystallography Open Database and relaxing it with the learned potential PET-OMat"}, "values": {"plasma_frequency_eV": 3.72, "rms_fermi_velocity_1e5_m_per_s": 5.33, "resistivity_times_mean_free_path_1e-16_ohm_m2": 21.1, "lowest_plasma_frequency_eV": 0.59, "highest_plasma_frequency_eV": 4.54, "resistivity_times_mean_free_path_along_best_axis_1e-16_ohm_m2": 14.3, "resistivity_times_mean_free_path_along_worst_axis_1e-16_ohm_m2": 444, "spin_polarisation_of_current_percent": -3}, "ground_state": {"method": "r²SCAN", "program": "dft", "energy_above_hull_meV_per_atom": 30, "magnetic_order": "ferrimagnetic", "kind_of_order_is_decided_in_this_method": false}, "notes_on_the_results": {"notes": ["The plasma frequency is 4.54 eV in the ab plane and 0.59 along c, with a root mean square of 3.72.", "The resistivity times λ is 14.3 × 10⁻¹⁶ Ω m² in the ab plane and 444 along c, with a harmonic mean of 21.1.", "The mean plasma frequency is 2.59 eV for the majority spin and 2.67 eV for the minority spin, which add in squares. In these sums the two spins have 0.24 and 0.29 states per eV and atom, with root-mean-square velocities of 5.48 and 5.20 × 10⁵ m/s. With one relaxation time, the current's spin polarisation is 3%, in favour of the minority spin.", "The remaining notes are on the crystal's structure and ground state.", "The magnetic order is undecided, since a rougher run with opposed spins, which are slight within the atomic spheres, ended near or below parallel spins and wasn't followed up. DFT often gives a metal weak moments that the real one lacks, so this one's may not be real."]}, "run_times": {"this_property": ["r²SCAN single point with band energies, 7 runs (12 atoms, 363 k-points, spin-polarised): from 43 s (bands at 32 k-points) to 91 s (bands at 320 k-points) on 16 vCPUs, summing to 8.1 min.", "BoltzTraP2, band interpolation and Boltzmann transport, 4 runs (12 atoms, 24 bands): from 11 s (32 irreducible k-points) to 13 s (144 irreducible k-points) on 4 vCPUs (AMD EPYC), summing to 47 s.", "Together these used 2.2 vCPU-hours."]}}